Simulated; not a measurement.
{"material": "ZrPd₃ on SiGe(110)", "family": "metallic compounds on silicon and germanium", "design": {"semiconductor": "SiGe", "face": "(110)", "contact": "ZrPd3"}, "name": "ZrPd₃ on SiGe(110)", "semiconductor": "SiGe", "semiconductor_face": "(110)", "contact": "ZrPd3", "contact_structure": "relaxed from COD 1523504", "contact_space_group": "P6_3/mmc", "spin": "none, so any magnetic order is left out", "terminating_element": null, "segregated_element": null, "method": "Periodic cells of alternating semiconductor and contact, each with two interfaces and its own orientation of the contact, which takes the strain. The learned potential PET-MAD chose each cell's endings and arrangement. Our DFT code then relaxed all but the semiconductor's middle in r²SCAN (PAW, 480 eV). A barrier joins r²SCAN's Fermi level to the bulk's HSE06 band edges through the electrostatic potential in that middle, with spin–orbit coupling in the valence edge. It and the interface energy are means of the cell's two interfaces. The interface energy is against the bulk semiconductor and the strained contact, whose strain energy is the learned potential's, at the chemical potentials given, which are in the middle of any range that is left free, and against the pure element for any added atoms. That with no reservoir has each cell at the potentials that favour it least, of those that the two crystals allow. A relaxation has settled once its forces are under 0.12 eV/Å and the next step promises under 0.03 eV, or once they are under 0.35 eV/Å and two steps have gained under 0.03 eV.", "check_against_measurements": {"summary": "This method failed its comparison with measurements on such contacts. Against published barriers of 12 compound contacts on Si and Ge, half of them sputtered nitrides and most with one reading, it was 0.30 eV off (root mean square). The difference between two contacts was 0.36 eV off, which is worse than the 0.26 eV of predicting none, and had the right sign in only 7 of 18 pairs that differ by 0.2 eV or more. Three of the nitrides, including the worst miss, had an amorphous layer at the interface, which the calculation lacks, but it fails without them too. SiGe and interface energies are unchecked. So these values are this method's, and aren't known to be a real contact's.", "properties": {}}, "notes": ["every interface is clean and at 0 K; the search lets the outer 3 to 4 Å of each crystal mix, which for a reactive metal can take up most or all of the contact, as that may be only 11 Å thick", "the search is short and can miss the lowest arrangement, and the barriers have no image lowering or band bending", "the k-mesh is shifted to leave out the zone's centre, so states at a band's very edge aren't sampled; a negative barrier means that the Fermi level lies in the band, and its size is rough", "VASP supplied the band edges' small steps from the k-mesh to the true extrema, and the spin–orbit shift", "SiGe is an ordered crystal, which stands for the alloy with equal parts"], "caution": "Some of these results are doubtful; see the notes after them.", "electron_barrier_eV": 0.73, "hole_barrier_eV": 0.3, "hse06_band_gap_eV": 1.03, "interface_energy_J_per_m2": 0.82, "interface_energy_with_no_reservoir_J_per_m2": 0.97, "values_are": "means over the cells", "cells_without_a_result": 0, "barrier_standard_error_eV": 0.1, "barrier_standard_error_is": "from the 0.14 eV by which such a contact's cells usually scatter", "chemical_potentials_against_the_elements_eV": {"Si": 0.01, "Ge": 0.01, "Zr": -1.73, "Pd": -0.57}, "cells": [{"contact_face": "(0001)", "contact_strains_percent": [0.3, -1.7], "area_angstrom2": 108.7, "formula": "Ge65Pd108Si65Zr36", "electron_barrier_eV": 0.7, "hole_barrier_eV": 0.34, "interface_energy_J_per_m2": 0.86, "k_mesh": [6, 2, 1], "largest_force_eV_per_angstrom": 0.039, "relaxation_settled": true, "thickest_mixed_layer_angstrom": 0.0, "contact_atoms": 144, "contact_atoms_over_3.6_angstrom_from_the_semiconductors": 112, "structure_from_the_learned_potential": {"lattice_angstrom": [[0.0, 5.545, 0.0], [-19.603, 0.0, 0.0], [7.775, -0.026, 46.673]], "species": ["Pd", "Pd", "Pd", "Pd", "Pd", "Pd", "Pd", "Pd", "Pd", "Pd", "Pd", "Pd", "Zr", "Zr", "Zr", "Zr", "Zr", "Zr", "Zr", "Zr", "Pd", "Pd", "Pd", "Pd", "Pd", "Pd", "Pd", "Pd", "Pd", "Pd", "Pd", "Pd", "Si", "Si", "Si", "Si", "Si", "Ge", "Ge", "Ge", "Ge", "Ge", "Ge", "Ge", "Ge", "Ge", "Si", "Si", "Si", "Si", "Si", "Ge", "Si", "Si", "Si", "Si", "Si", "Ge", "Ge", "Ge", "Ge", "Ge", "Si", "Si", "Si", "Si", "Si", "Ge", "Ge", "Ge", "Ge", "Ge", "Si", "Si", "Si", "Si", "Si", "Ge", "Ge", "Ge", "Ge", "Ge", "Si", "Si", "Si", "Si", "Si", "Ge", "Ge", "Ge", "Ge", "Ge", "Si", "Si", "Si", "Si", "Si", "Ge", "Ge", "Ge", "Ge", "Ge", "Si", "Si", "Si", "Si", "Si", "Ge", "Ge", "Ge", "Ge", "Ge", "Si", "Si", "Si", "Si", "Si", "Ge", "Ge", "Ge", "Ge", "Ge", "Si", "Si", "Si", "Si", "Si", "Ge", "Ge", "Ge", "Ge", "Ge", "Ge", "Ge", "Ge", "Ge", "Ge", "Si", "Si", "Si", "Si", "Si", "Ge", "Si", "Si", "Si", "Si", "Si", "Ge", "Ge", "Ge", "Ge", "Ge", "Ge", "Ge", "Ge", "Ge", "Si", "Si", "Si", "Si", "Si", "Pd", "Pd", "Pd", "Pd", "Pd", "Pd", "Pd", "Pd", "Pd", "Pd", "Pd", "Pd", "Zr", "Zr", "Zr", "Zr", "Zr", "Zr", "Zr", "Zr", "Pd", "Pd", "Pd", "Pd", "Pd", "Pd", "Pd", "Pd", "Pd", "Pd", "Pd", "Pd", "Pd", "Pd", "Pd", "Pd", "Pd", "Pd", "Pd", "Pd", "Pd", "Pd", "Pd", "Pd", "Zr", "Zr", "Zr", "Zr", "Zr", "Zr", "Zr", "Zr", "Pd", "Pd", "Pd", "Pd", "Pd", "Pd", "Pd", "Pd", "Pd", "Pd", "Pd", "Pd", "Pd", "Pd", "Pd", "Pd", "Pd", "Pd", "Pd", "Pd", "Zr", "Zr", "Zr", "Zr", "Pd", "Pd", "Pd", "Pd", "Pd", "Pd", "Pd", "Pd", "Zr", "Zr", "Zr", "Zr", "Pd", "Pd", "Pd", "Pd", "Pd", "Pd", "Pd", "Pd", "Pd", "Pd", "Pd", "Pd", "Pd", "Pd", "Pd", "Pd", "Pd", "Pd", "Pd", "Pd", "Zr", "Zr", "Zr", "Zr"], "cartesian_positions_angstrom": [[-18.442, 4.908, -16.344], [-6.142, 3.374, -16.34], [-8.638, 1.92, -16.342], [-15.944, 3.45, -16.33], [-3.753, 2.022, -16.324], [-3.744, 4.764, -16.325], [-1.26, 0.666, -16.324], [-13.546, 2.06, -16.314], [-13.55, 4.803, -16.315], [-11.061, 0.613, -16.31], [-8.661, 4.762, -16.295], [-18.462, 2.064, -16.285], [-11.071, 3.39, -16.265], [-1.274, 3.424, -16.26], [-6.212, 0.572, -16.215], [-16.014, 0.701, -16.203], [-17.607, 3.612, -14.14], [-7.794, 3.247, -14.142], [-2.904, 0.627, -14.083], [-12.702, 0.656, -14.062], [-2.912, 3.404, -14.014], [-12.719, 3.416, -14.009], [-15.123, 4.87, -14.0], [-0.443, 4.931, -14.003], [-10.229, 1.89, -13.988], [-5.317, 1.974, -13.99], [-5.338, 4.744, -13.937], [-15.137, 2.09, -13.909], [-10.274, 4.716, -13.914], [-0.494, 2.094, -13.886], [-7.816, 0.496, -13.827], [-17.63, 0.839, -13.763], [-1.888, 2.738, -11.881], [-9.773, 2.875, -11.876], [-13.753, 2.665, -11.857], [-5.892, 2.86, -11.842], [-17.629, 2.383, -11.768], [-11.758, 4.212, -11.77], [-3.913, 4.252, -11.768], [-19.481, 4.044, -11.75], [-15.758, 4.024, -11.739], [-7.825, 4.443, -11.722], [-1.934, 1.36, -9.879], [-9.798, 1.472, -9.867], [-13.737, 1.352, -9.839], [-5.869, 1.472, -9.845], [-11.746, 5.599, -9.834], [-3.925, 5.599, -9.818], [0.005, 5.475, -9.812], [-15.671, 5.459, -9.805], [-7.836, 0.12, -9.726], [-17.63, 1.262, -9.694], [-1.963, 2.748, -7.892], [-13.707, 2.749, -7.872], [-9.805, 2.797, -7.866], [-5.868, 2.805, -7.855], [-17.639, 2.755, -7.819], [-11.761, 4.18, -7.876], [-3.904, 4.181, -7.866], [-7.838, 4.182, -7.829], [-0.007, 4.128, -7.835], [-15.663, 4.122, -7.824], [-11.758, -0.005, -5.891], [-7.841, 0.017, -5.872], [-3.916, -0.001, -5.887], [-0.009, -0.008, -5.885], [-15.672, -0.006, -5.882], [-13.709, 1.386, -5.889], [-9.804, 1.401, -5.897], [-5.872, 1.399, -5.894], [-1.963, 1.392, -5.898], [-17.64, 1.368, -5.868], [-9.802, 2.772, -3.921], [-5.881, 2.772, -3.921], [-1.96, 2.772, -3.921], [-17.643, 2.772, -3.921], [-13.722, 2.772, -3.921], [-11.762, 4.158, -3.921], [-7.841, 4.158, -3.921], [-3.921, 4.158, -3.921], [0.0, 4.158, -3.921], [-15.682, 4.158, -3.921], [-7.841, 0.0, -1.96], [-3.921, 0.0, -1.96], [0.0, 0.0, -1.96], [-15.682, 0.0, -1.96], [-11.762, 0.0, -1.96], [-9.802, 1.386, -1.96], [-5.881, 1.386, -1.96], [-1.96, 1.386, -1.96], [-17.643, 1.386, -1.96], [-13.722, 1.386, -1.96], [-5.881, 2.772, 0.0], [-1.96, 2.772, 0.0], [-17.643, 2.772, 0.0], [-13.722, 2.772, 0.0], [-9.802, 2.772, 0.0], [-7.841, 4.158, 0.0], [-3.921, 4.158, 0.0], [0.0, 4.158, 0.0], [-15.682, 4.158, 0.0], [-11.762, 4.158, 0.0], [-3.921, 0.0, 1.96], [0.0, 0.0, 1.96], [-15.682, 0.0, 1.96], [-11.762, 0.0, 1.96], [-7.841, 0.0, 1.96], [-5.881, 1.386, 1.96], [-1.96, 1.386, 1.96], [-17.643, 1.386, 1.96], [-13.722, 1.386, 1.96], [-9.802, 1.386, 1.96], [-1.96, 2.772, 3.921], [-17.643, 2.772, 3.921], [-13.722, 2.772, 3.921], [-9.802, 2.772, 3.921], [-5.881, 2.772, 3.921], [-3.921, 4.158, 3.921], [0.0, 4.158, 3.921], [-15.682, 4.158, 3.921], [-11.762, 4.158, 3.921], [-7.841, 4.158, 3.921], [-0.003, 0.015, 5.874], [-15.688, -0.007, 5.893], [-11.775, -0.007, 5.883], [-7.834, -0.009, 5.885], [-3.926, -0.003, 5.888], [-1.968, 1.397, 5.894], [-17.64, 1.398, 5.897], [-13.734, 1.384, 5.889], [-9.802, 1.367, 5.867], [-5.876, 1.39, 5.897], [-11.78, 4.119, 7.824], [-7.832, 4.125, 7.833], [-19.606, 4.176, 7.829], [-3.936, 4.176, 7.866], [-15.683, 4.174, 7.877], [-9.807, 2.753, 7.817], [-1.975, 2.798, 7.858], [-17.642, 2.791, 7.868], [-13.738, 2.745, 7.873], [-5.88, 2.744, 7.892], [-9.814, 1.258, 9.69], [-19.612, 0.108, 9.729], [-11.772, 5.452, 9.805], [-7.85, 5.471, 9.809], [-3.92, 5.591, 9.818], [-15.7, 5.59, 9.836], [-13.707, 1.342, 9.838], [-1.972, 1.46, 9.846], [-17.647, 1.461, 9.867], [-5.907, 1.353, 9.878], [-0.011, 4.425, 11.723], [-11.679, 4.013, 11.736], [-7.963, 4.037, 11.745], [-3.927, 4.239, 11.768], [-15.68, 4.194, 11.765], [-9.813, 2.373, 11.768], [-1.948, 2.846, 11.845], [-13.685, 2.656, 11.852], [-17.668, 2.861, 11.877], [-5.96, 2.725, 11.88], [-9.82, 0.816, 13.755], [-0.029, 0.479, 13.83], [-7.352, 2.068, 13.884], [-17.173, 4.698, 13.914], [-12.312, 2.067, 13.903], [-2.507, 4.723, 13.937], [-2.523, 1.953, 13.987], [-17.222, 1.87, 13.986], [-7.402, 4.907, 14.003], [-12.322, 4.847, 13.997], [-14.729, 3.397, 14.001], [-4.93, 3.381, 14.008], [-14.747, 0.635, 14.071], [-4.943, 0.606, 14.094], [-0.052, 3.231, 14.148], [-9.841, 3.587, 14.148], [-11.434, 0.675, 16.203], [-1.635, 0.551, 16.218], [-6.572, 3.399, 16.261], [-16.379, 3.367, 16.266], [-8.987, 2.037, 16.285], [-18.788, 4.741, 16.298], [-16.39, 0.59, 16.311], [-13.9, 4.779, 16.314], [-13.904, 2.038, 16.314], [-6.588, 0.641, 16.327], [-4.092, 1.999, 16.325], [-4.103, 4.74, 16.327], [-11.506, 3.424, 16.33], [-18.812, 1.898, 16.344], [-1.705, 3.351, 16.343], [-9.006, 4.882, 16.347], [-12.285, 2.017, 18.648], [-7.382, 4.782, 18.665], [-2.48, 1.973, 18.658], [-17.181, 4.76, 18.653], [-14.739, 3.404, 18.648], [-9.843, 0.654, 18.656], [-4.939, 3.373, 18.656], [-0.04, 0.579, 18.661], [-17.184, 1.991, 18.661], [-12.281, 4.803, 18.648], [-7.383, 2.016, 18.656], [-2.484, 4.758, 18.661], [-14.73, 0.629, 18.69], [-9.833, 3.414, 18.691], [-4.931, 0.601, 18.701], [-0.032, 3.36, 18.697], [-13.113, 3.398, 20.974], [-8.217, 0.622, 20.985], [-3.314, 3.372, 20.982], [-18.017, 0.603, 20.984], [-15.575, 4.754, 20.999], [-10.678, 1.995, 21.001], [-5.775, 4.747, 21.006], [-0.873, 1.963, 21.002], [-17.982, 3.379, 21.002], [-13.081, 0.627, 20.999], [-8.182, 3.396, 21.004], [-3.281, 0.604, 21.008], [-15.574, 2.029, 20.999], [-10.675, 4.813, 20.998], [-5.776, 2.022, 21.006], [-0.876, 4.781, 21.006], [-17.186, 1.992, 23.334], [-12.285, 4.779, 23.333], [-7.386, 2.007, 23.338], [-2.484, 4.764, 23.339], [-14.736, 3.386, 23.333], [-9.836, 0.625, 23.336], [-4.936, 3.386, 23.34], [-0.034, 0.603, 23.337], [-14.735, 0.612, 23.336], [-9.836, 3.395, 23.34], [-4.936, 0.612, 23.344], [-0.034, 3.373, 23.34], [-12.285, 2.006, 23.338], [-7.386, 4.778, 23.342], [-2.485, 1.991, 23.342], [-17.186, 4.763, 23.337], [-13.9, 4.746, 25.669], [-8.997, 1.994, 25.673], [-4.099, 4.752, 25.675], [-18.801, 1.961, 25.673], [-16.361, 3.372, 25.691], [-11.458, 0.622, 25.688], [-6.562, 3.398, 25.697], [-1.658, 0.602, 25.688], [-13.898, 2.022, 25.67], [-9.0, 4.812, 25.677], [-4.1, 2.028, 25.676], [-18.798, 4.781, 25.67], [-11.493, 3.395, 25.672], [-6.594, 0.626, 25.676], [-1.693, 3.377, 25.674], [-16.394, 0.603, 25.669], [-12.287, 2.013, 28.018], [-7.389, 4.801, 28.024], [-2.486, 1.989, 28.013], [-17.186, 4.756, 28.014], [-14.73, 3.372, 28.018], [-9.826, 0.652, 28.018], [-4.93, 3.401, 28.026], [-0.025, 0.577, 28.014], [-17.19, 1.972, 28.017], [-12.288, 4.781, 28.009], [-7.386, 2.016, 28.025], [-2.488, 4.758, 28.021], [-14.74, 0.599, 27.979], [-9.839, 3.412, 27.988], [-4.941, 0.627, 27.988], [-0.037, 3.358, 27.982]]}, "structure_relaxed_in_r2scan": {"lattice_angstrom": [[0.0, 5.545, 0.0], [-19.603, 0.0, 0.0], [7.772, -0.027, 46.597]], "species": ["Pd", "Pd", "Pd", "Pd", "Pd", "Pd", "Pd", "Pd", "Pd", "Pd", "Pd", "Pd", "Zr", "Zr", "Zr", "Zr", "Zr", "Zr", "Zr", "Zr", "Pd", "Pd", "Pd", "Pd", "Pd", "Pd", "Pd", "Pd", "Pd", "Pd", "Pd", "Pd", "Si", "Si", "Si", "Si", "Si", "Ge", "Ge", "Ge", "Ge", "Ge", "Ge", "Ge", "Ge", "Ge", "Si", "Si", "Si", "Si", "Si", "Ge", "Si", "Si", "Si", "Si", "Si", "Ge", "Ge", "Ge", "Ge", "Ge", "Si", "Si", "Si", "Si", "Si", "Ge", "Ge", "Ge", "Ge", "Ge", "Si", "Si", "Si", "Si", "Si", "Ge", "Ge", "Ge", "Ge", "Ge", "Si", "Si", "Si", "Si", "Si", "Ge", "Ge", "Ge", "Ge", "Ge", "Si", "Si", "Si", "Si", "Si", "Ge", "Ge", "Ge", "Ge", "Ge", "Si", "Si", "Si", "Si", "Si", "Ge", "Ge", "Ge", "Ge", "Ge", "Si", "Si", "Si", "Si", "Si", "Ge", "Ge", "Ge", "Ge", "Ge", "Si", "Si", "Si", "Si", "Si", "Ge", "Ge", "Ge", "Ge", "Ge", "Ge", "Ge", "Ge", "Ge", "Ge", "Si", "Si", "Si", "Si", "Si", "Ge", "Si", "Si", "Si", "Si", "Si", "Ge", "Ge", "Ge", "Ge", "Ge", "Ge", "Ge", "Ge", "Ge", "Si", "Si", "Si", "Si", "Si", "Pd", "Pd", "Pd", "Pd", "Pd", "Pd", "Pd", "Pd", "Pd", "Pd", "Pd", "Pd", "Zr", "Zr", "Zr", "Zr", "Zr", "Zr", "Zr", "Zr", "Pd", "Pd", "Pd", "Pd", "Pd", "Pd", "Pd", "Pd", "Pd", "Pd", "Pd", "Pd", "Pd", "Pd", "Pd", "Pd", "Pd", "Pd", "Pd", "Pd", "Pd", "Pd", "Pd", "Pd", "Zr", "Zr", "Zr", "Zr", "Zr", "Zr", "Zr", "Zr", "Pd", "Pd", "Pd", "Pd", "Pd", "Pd", "Pd", "Pd", "Pd", "Pd", "Pd", "Pd", "Pd", "Pd", "Pd", "Pd", "Pd", "Pd", "Pd", "Pd", "Zr", "Zr", "Zr", "Zr", "Pd", "Pd", "Pd", "Pd", "Pd", "Pd", "Pd", "Pd", "Zr", "Zr", "Zr", "Zr", "Pd", "Pd", "Pd", "Pd", "Pd", "Pd", "Pd", "Pd", "Pd", "Pd", "Pd", "Pd", "Pd", "Pd", "Pd", "Pd", "Pd", "Pd", "Pd", "Pd", "Zr", "Zr", "Zr", "Zr"], "cartesian_positions_angstrom": [[-18.442, 4.909, -16.32], [-6.146, 3.37, -16.332], [-8.641, 1.926, -16.326], [-15.949, 3.456, -16.32], [-3.754, 2.035, -16.306], [-3.747, 4.759, -16.307], [-1.257, 0.664, -16.31], [-13.551, 2.068, -16.301], [-13.552, 4.79, -16.299], [-11.056, 0.622, -16.298], [-8.653, 4.774, -16.29], [-18.456, 2.057, -16.278], [-11.052, 3.397, -16.208], [-1.257, 3.431, -16.208], [-6.195, 0.576, -16.172], [-15.998, 0.711, -16.16], [-17.637, 3.6, -14.127], [-7.826, 3.252, -14.137], [-2.924, 0.634, -14.094], [-12.731, 0.648, -14.085], [-2.923, 3.408, -13.979], [-12.735, 3.407, -13.973], [-15.133, 4.846, -13.987], [-0.448, 4.944, -13.977], [-10.237, 1.887, -13.952], [-5.329, 2.001, -13.972], [-5.361, 4.753, -13.93], [-15.157, 2.084, -13.898], [-10.282, 4.728, -13.924], [-0.505, 2.091, -13.905], [-7.819, 0.504, -13.808], [-17.634, 0.826, -13.735], [-1.894, 2.733, -11.843], [-9.768, 2.877, -11.841], [-13.731, 2.692, -11.817], [-5.894, 2.862, -11.814], [-17.623, 2.382, -11.758], [-11.756, 4.21, -11.744], [-3.894, 4.207, -11.726], [-19.489, 4.039, -11.738], [-15.748, 4.014, -11.721], [-7.82, 4.433, -11.721], [-1.929, 1.342, -9.87], [-9.788, 1.47, -9.862], [-13.737, 1.351, -9.828], [-5.878, 1.461, -9.843], [-11.744, 5.616, -9.819], [-3.923, 5.601, -9.804], [0.02, 5.472, -9.808], [-15.678, 5.467, -9.801], [-7.836, 0.099, -9.718], [-17.631, 1.279, -9.685], [-1.961, 2.748, -7.894], [-13.71, 2.757, -7.867], [-9.806, 2.793, -7.86], [-5.867, 2.798, -7.853], [-17.638, 2.768, -7.812], [-11.759, 4.178, -7.882], [-3.908, 4.173, -7.866], [-7.839, 4.17, -7.825], [-0.01, 4.131, -7.833], [-15.663, 4.129, -7.823], [-11.758, -0.005, -5.892], [-7.84, 0.013, -5.874], [-3.915, -0.003, -5.887], [-0.007, -0.007, -5.884], [-15.672, -0.002, -5.881], [-13.711, 1.387, -5.887], [-9.804, 1.397, -5.895], [-5.873, 1.394, -5.893], [-1.963, 1.39, -5.898], [-17.642, 1.371, -5.869], [-9.802, 2.772, -3.921], [-5.881, 2.772, -3.921], [-1.96, 2.772, -3.921], [-17.643, 2.772, -3.921], [-13.722, 2.772, -3.921], [-11.762, 4.158, -3.921], [-7.841, 4.158, -3.921], [-3.921, 4.158, -3.921], [0.0, 4.158, -3.921], [-15.682, 4.158, -3.921], [-7.841, 0.0, -1.96], [-3.921, 0.0, -1.96], [0.0, 0.0, -1.96], [-15.682, 0.0, -1.96], [-11.762, 0.0, -1.96], [-9.802, 1.386, -1.96], [-5.881, 1.386, -1.96], [-1.96, 1.386, -1.96], [-17.643, 1.386, -1.96], [-13.722, 1.386, -1.96], [-5.881, 2.772, 0.0], [-1.96, 2.772, 0.0], [-17.643, 2.772, 0.0], [-13.722, 2.772, 0.0], [-9.802, 2.772, 0.0], [-7.841, 4.158, 0.0], [-3.921, 4.158, 0.0], [0.0, 4.158, 0.0], [-15.682, 4.158, 0.0], [-11.762, 4.158, 0.0], [-3.921, 0.0, 1.96], [0.0, 0.0, 1.96], [-15.682, 0.0, 1.96], [-11.762, 0.0, 1.96], [-7.841, 0.0, 1.96], [-5.881, 1.386, 1.96], [-1.96, 1.386, 1.96], [-17.643, 1.386, 1.96], [-13.722, 1.386, 1.96], [-9.802, 1.386, 1.96], [-1.96, 2.772, 3.921], [-17.643, 2.772, 3.921], [-13.722, 2.772, 3.921], [-9.802, 2.772, 3.921], [-5.881, 2.772, 3.921], [-3.921, 4.158, 3.921], [0.0, 4.158, 3.921], [-15.682, 4.158, 3.921], [-11.762, 4.158, 3.921], [-7.841, 4.158, 3.921], [-0.002, 0.011, 5.879], [-15.686, -0.008, 5.896], [-11.772, -0.004, 5.884], [-7.834, -0.009, 5.888], [-3.926, -0.005, 5.891], [-1.968, 1.394, 5.896], [-17.641, 1.396, 5.898], [-13.734, 1.387, 5.89], [-9.802, 1.371, 5.872], [-5.878, 1.39, 5.9], [-11.781, 4.127, 7.83], [-7.831, 4.129, 7.839], [-19.606, 4.166, 7.833], [-3.933, 4.17, 7.873], [-15.685, 4.174, 7.888], [-9.806, 2.765, 7.819], [-1.974, 2.793, 7.862], [-17.639, 2.788, 7.869], [-13.734, 2.752, 7.874], [-5.88, 2.744, 7.901], [-9.813, 1.274, 9.694], [-19.608, 0.089, 9.734], [-11.765, 5.46, 9.812], [-7.861, 5.466, 9.818], [-3.919, 5.592, 9.817], [-15.7, 5.607, 9.832], [-13.706, 1.345, 9.838], [-1.964, 1.453, 9.854], [-17.656, 1.462, 9.872], [-5.912, 1.337, 9.879], [-0.019, 4.419, 11.739], [-11.695, 4.006, 11.737], [-7.956, 4.033, 11.752], [-3.949, 4.197, 11.744], [-15.685, 4.2, 11.76], [-9.818, 2.373, 11.771], [-1.95, 2.851, 11.832], [-13.711, 2.681, 11.833], [-17.672, 2.864, 11.86], [-5.951, 2.723, 11.859], [-9.812, 0.808, 13.75], [-0.023, 0.484, 13.832], [-7.336, 2.069, 13.924], [-17.163, 4.707, 13.946], [-12.292, 2.062, 13.919], [-2.483, 4.733, 13.954], [-2.513, 1.98, 13.991], [-17.209, 1.867, 13.972], [-7.396, 4.924, 13.999], [-12.312, 4.824, 14.009], [-14.711, 3.387, 13.994], [-4.919, 3.387, 14.0], [-14.714, 0.628, 14.109], [-4.92, 0.613, 14.12], [-0.017, 3.233, 14.159], [-9.808, 3.578, 14.149], [-11.446, 0.688, 16.183], [-1.648, 0.554, 16.197], [-6.586, 3.407, 16.231], [-16.394, 3.374, 16.232], [-8.99, 2.034, 16.304], [-18.793, 4.752, 16.317], [-16.39, 0.6, 16.324], [-13.894, 4.767, 16.326], [-13.895, 2.046, 16.328], [-6.585, 0.64, 16.339], [-4.088, 2.012, 16.332], [-4.096, 4.736, 16.334], [-11.496, 3.434, 16.348], [-18.805, 1.904, 16.353], [-1.697, 3.347, 16.359], [-9.004, 4.884, 16.348], [-12.288, 2.015, 18.643], [-7.388, 4.789, 18.656], [-2.487, 1.975, 18.654], [-17.186, 4.757, 18.639], [-14.746, 3.399, 18.638], [-9.85, 0.646, 18.644], [-4.946, 3.379, 18.644], [-0.047, 0.587, 18.65], [-17.187, 1.989, 18.65], [-12.288, 4.804, 18.643], [-7.388, 2.022, 18.644], [-2.488, 4.764, 18.653], [-14.737, 0.626, 18.687], [-9.843, 3.406, 18.686], [-4.936, 0.608, 18.695], [-0.043, 3.37, 18.692], [-13.098, 3.402, 20.961], [-8.205, 0.633, 20.972], [-3.298, 3.375, 20.969], [-18.005, 0.6, 20.969], [-15.578, 4.744, 20.985], [-10.679, 1.988, 20.988], [-5.777, 4.746, 20.991], [-0.873, 1.958, 20.993], [-17.981, 3.378, 20.987], [-13.079, 0.624, 20.99], [-8.181, 3.397, 20.991], [-3.279, 0.606, 20.998], [-15.577, 2.03, 20.985], [-10.674, 4.817, 20.988], [-5.778, 2.031, 20.992], [-0.878, 4.787, 20.993], [-17.186, 1.991, 23.313], [-12.287, 4.783, 23.316], [-7.386, 2.011, 23.319], [-2.486, 4.764, 23.323], [-14.736, 3.388, 23.314], [-9.836, 0.624, 23.318], [-4.936, 3.388, 23.322], [-0.034, 0.606, 23.318], [-14.736, 0.616, 23.315], [-9.836, 3.392, 23.318], [-4.936, 0.616, 23.32], [-0.035, 3.382, 23.318], [-12.287, 2.011, 23.316], [-7.385, 4.783, 23.319], [-2.486, 1.992, 23.322], [-17.186, 4.764, 23.312], [-13.895, 4.745, 25.643], [-8.993, 1.987, 25.646], [-4.094, 4.743, 25.649], [-18.798, 1.956, 25.641], [-16.374, 3.373, 25.664], [-11.467, 0.631, 25.661], [-6.574, 3.4, 25.672], [-1.666, 0.598, 25.663], [-13.894, 2.03, 25.642], [-8.998, 4.816, 25.646], [-4.095, 2.029, 25.649], [-18.794, 4.785, 25.64], [-11.491, 3.396, 25.643], [-6.593, 0.623, 25.644], [-1.691, 3.377, 25.647], [-16.393, 0.605, 25.636], [-12.285, 2.02, 27.986], [-7.385, 4.802, 27.986], [-2.486, 1.986, 27.979], [-17.185, 4.761, 27.977], [-14.728, 3.377, 27.986], [-9.823, 0.645, 27.986], [-4.927, 3.396, 27.992], [-0.023, 0.584, 27.98], [-17.186, 1.972, 27.976], [-12.285, 4.787, 27.975], [-7.385, 2.012, 27.986], [-2.487, 4.754, 27.99], [-14.738, 0.605, 27.937], [-9.83, 3.405, 27.945], [-4.937, 0.623, 27.944], [-0.027, 3.367, 27.939]]}}, {"contact_face": "(10-10)", "contact_strains_percent": [5.6, -1.7], "area_angstrom2": 108.7, "formula": "Ge63Pd79Si65Zr24", "electron_barrier_eV": 0.77, "hole_barrier_eV": 0.27, "interface_energy_J_per_m2": 0.77, "k_mesh": [6, 2, 1], "largest_force_eV_per_angstrom": 0.068, "relaxation_settled": true, "thickest_mixed_layer_angstrom": 1.9, "contact_atoms": 103, "contact_atoms_over_3.6_angstrom_from_the_semiconductors": 59, "structure_from_the_learned_potential": {"lattice_angstrom": [[0.0, 5.545, 0.0], [-19.603, 0.0, 0.0], [8.804, -0.852, 40.109]], "species": ["Zr", "Pd", "Pd", "Zr", "Pd", "Pd", "Pd", "Pd", "Zr", "Zr", "Pd", "Pd", "Zr", "Zr", "Pd", "Pd", "Si", "Pd", "Pd", "Si", "Ge", "Ge", "Pd", "Si", "Pd", "Si", "Si", "Ge", "Ge", "Pd", "Pd", "Ge", "Pd", "Pd", "Si", "Si", "Ge", "Ge", "Ge", "Ge", "Si", "Ge", "Si", "Si", "Ge", "Si", "Ge", "Si", "Si", "Si", "Si", "Ge", "Ge", "Ge", "Si", "Si", "Si", "Si", "Si", "Ge", "Ge", "Ge", "Ge", "Ge", "Si", "Si", "Si", "Si", "Si", "Ge", "Ge", "Ge", "Ge", "Ge", "Si", "Si", "Si", "Si", "Si", "Ge", "Ge", "Ge", "Ge", "Ge", "Si", "Si", "Si", "Si", "Si", "Ge", "Ge", "Ge", "Ge", "Ge", "Si", "Si", "Si", "Si", "Si", "Ge", "Ge", "Ge", "Ge", "Ge", "Si", "Si", "Si", "Si", "Si", "Ge", "Ge", "Ge", "Ge", "Ge", "Si", "Si", "Si", "Si", "Si", "Ge", "Ge", "Ge", "Ge", "Ge", "Ge", "Si", "Ge", "Si", "Si", "Ge", "Ge", "Ge", "Si", "Si", "Ge", "Ge", "Si", "Ge", "Ge", "Si", "Ge", "Si", "Si", "Si", "Ge", "Ge", "Ge", "Pd", "Pd", "Pd", "Si", "Si", "Si", "Pd", "Si", "Zr", "Zr", "Pd", "Si", "Pd", "Pd", "Pd", "Pd", "Pd", "Pd", "Pd", "Pd", "Pd", "Pd", "Zr", "Zr", "Pd", "Pd", "Pd", "Pd", "Zr", "Zr", "Pd", "Pd", "Pd", "Pd", "Zr", "Zr", "Pd", "Pd", "Pd", "Pd", "Zr", "Zr", "Pd", "Pd", "Pd", "Pd", "Pd", "Pd", "Pd", "Pd", "Pd", "Pd", "Pd", "Pd", "Zr", "Zr", "Pd", "Pd", "Pd", "Pd", "Zr", "Zr", "Pd", "Pd", "Pd", "Pd", "Zr", "Zr", "Pd", "Pd", "Pd", "Pd", "Zr", "Zr", "Pd", "Pd", "Pd", "Pd", "Pd", "Pd", "Pd", "Pd", "Pd", "Pd"], "cartesian_positions_angstrom": [[-1.924, 2.855, -16.036], [-11.66, 5.358, -15.9], [-1.89, 5.604, -15.958], [-11.701, 2.65, -15.811], [-6.69, 4.095, -15.08], [-6.804, 1.335, -15.009], [-16.582, 3.905, -14.947], [-16.437, 1.15, -14.916], [-19.034, 5.507, -14.402], [-4.408, 5.572, -14.392], [-14.057, 2.536, -14.22], [-19.345, 2.682, -14.29], [-13.966, 5.207, -14.21], [-9.149, 5.396, -14.196], [-4.06, 2.698, -14.274], [-9.292, 2.575, -14.13], [-1.792, 1.376, -13.63], [-11.658, 1.038, -13.478], [-1.949, 4.496, -13.438], [-16.837, 5.166, -12.931], [-7.059, 3.0, -12.89], [-17.338, 2.335, -12.557], [-6.567, 5.473, -12.529], [-12.995, 2.663, -12.054], [-15.118, 1.097, -12.058], [-10.437, 2.386, -11.963], [-5.153, 1.892, -11.968], [-11.561, 4.687, -11.857], [-19.523, 4.385, -11.89], [-15.332, 3.85, -11.788], [-8.927, 4.2, -11.767], [-4.109, 4.566, -11.84], [-2.823, 2.405, -11.777], [-0.036, 1.854, -11.65], [-7.871, 5.559, -10.062], [-15.654, 5.482, -9.98], [-13.673, 1.47, -9.852], [-17.659, 1.344, -9.843], [-9.801, 1.453, -9.805], [-5.85, 1.304, -9.738], [-19.609, 5.499, -9.76], [-1.963, 1.347, -9.741], [-11.746, 0.069, -9.692], [-3.888, 5.475, -9.633], [-7.845, 4.24, -7.963], [-17.617, 2.766, -7.9], [-15.681, 4.19, -7.904], [-13.738, 2.809, -7.875], [-9.78, 2.834, -7.863], [-5.927, 2.79, -7.855], [-1.934, 2.718, -7.796], [-11.765, 4.166, -7.808], [-19.592, 4.107, -7.807], [-3.905, 4.058, -7.752], [-11.759, 0.025, -5.871], [-7.847, -0.008, -5.919], [-3.937, -0.005, -5.871], [0.026, -0.013, -5.88], [-15.679, -0.001, -5.905], [-13.729, 1.403, -5.905], [-9.786, 1.411, -5.906], [-5.903, 1.395, -5.891], [-1.947, 1.345, -5.848], [-17.624, 1.399, -5.902], [-9.802, 2.772, -3.921], [-5.881, 2.772, -3.921], [-1.96, 2.772, -3.921], [-17.643, 2.772, -3.921], [-13.722, 2.772, -3.921], [-11.762, 4.158, -3.921], [-7.841, 4.158, -3.921], [-3.921, 4.158, -3.921], [0.0, 4.158, -3.921], [-15.682, 4.158, -3.921], [-7.841, 0.0, -1.96], [-3.921, 0.0, -1.96], [0.0, 0.0, -1.96], [-15.682, 0.0, -1.96], [-11.762, 0.0, -1.96], [-9.802, 1.386, -1.96], [-5.881, 1.386, -1.96], [-1.96, 1.386, -1.96], [-17.643, 1.386, -1.96], [-13.722, 1.386, -1.96], [-5.881, 2.772, 0.0], [-1.96, 2.772, 0.0], [-17.643, 2.772, 0.0], [-13.722, 2.772, 0.0], [-9.802, 2.772, 0.0], [-7.841, 4.158, 0.0], [-3.921, 4.158, 0.0], [0.0, 4.158, 0.0], [-15.682, 4.158, 0.0], [-11.762, 4.158, 0.0], [-3.921, 0.0, 1.96], [0.0, 0.0, 1.96], [-15.682, 0.0, 1.96], [-11.762, 0.0, 1.96], [-7.841, 0.0, 1.96], [-5.881, 1.386, 1.96], [-1.96, 1.386, 1.96], [-17.643, 1.386, 1.96], [-13.722, 1.386, 1.96], [-9.802, 1.386, 1.96], [-1.96, 2.772, 3.921], [-17.643, 2.772, 3.921], [-13.722, 2.772, 3.921], [-9.802, 2.772, 3.921], [-5.881, 2.772, 3.921], [-3.921, 4.158, 3.921], [0.0, 4.158, 3.921], [-15.682, 4.158, 3.921], [-11.762, 4.158, 3.921], [-7.841, 4.158, 3.921], [0.008, 0.008, 5.874], [-15.696, -0.025, 5.899], [-11.789, 0.025, 5.859], [-7.827, -0.017, 5.918], [-3.919, -0.02, 5.928], [-1.965, 1.382, 5.889], [-17.629, 1.399, 5.913], [-13.763, 1.388, 5.9], [-9.787, 1.375, 5.859], [-5.874, 1.383, 5.863], [-11.817, 4.073, 7.715], [-9.786, 2.844, 7.747], [-19.58, 4.123, 7.794], [-5.881, 2.76, 7.821], [-1.961, 2.777, 7.854], [-15.676, 4.185, 7.899], [-3.922, 4.145, 7.925], [-7.825, 4.197, 7.933], [-17.619, 2.76, 7.921], [-13.758, 2.723, 7.921], [-9.853, 1.381, 9.569], [-11.861, 5.537, 9.634], [-19.552, 5.56, 9.688], [-5.87, 1.28, 9.697], [-1.943, 1.349, 9.769], [-15.698, 0.131, 9.812], [-17.68, 1.505, 9.98], [-3.885, 5.474, 10.003], [-13.782, 1.517, 9.972], [-7.9, 5.51, 10.046], [-6.242, 3.083, 11.326], [-10.666, 4.418, 11.639], [-19.552, 4.302, 11.695], [-8.676, 1.91, 11.714], [-3.727, 2.063, 11.728], [-13.247, 3.057, 11.771], [-15.231, 4.541, 11.809], [-11.087, 1.94, 11.899], [-1.318, 2.149, 11.985], [-12.869, 0.277, 12.048], [-3.858, 4.517, 12.235], [-7.897, 4.658, 12.688], [-17.583, 1.835, 12.827], [-17.452, 4.589, 12.905], [-7.254, 1.818, 13.559], [-0.359, 0.509, 13.538], [-10.248, 0.431, 13.666], [-5.253, 0.431, 13.699], [-5.282, 3.227, 13.771], [-15.152, 0.448, 13.725], [-15.206, 3.134, 13.744], [-10.111, 3.192, 13.83], [-0.36, 3.271, 13.914], [-2.848, 4.63, 14.462], [-12.674, 4.524, 14.473], [-2.793, 1.818, 14.508], [-12.776, 1.81, 14.51], [-17.599, 0.46, 15.338], [-7.782, 0.409, 15.395], [-7.737, 3.226, 15.405], [-17.564, 3.193, 15.387], [-15.13, 4.602, 16.116], [-5.28, 4.624, 16.196], [-0.433, 1.816, 16.204], [-10.23, 1.792, 16.177], [-15.14, 1.827, 16.167], [-5.295, 1.831, 16.193], [-0.39, 4.65, 16.249], [-10.268, 4.591, 16.191], [-2.858, 3.204, 16.968], [-12.68, 3.194, 16.945], [-2.866, 0.474, 16.978], [-12.69, 0.459, 16.93], [-17.592, 1.832, 17.748], [-7.772, 1.816, 17.845], [-17.578, 4.618, 17.85], [-7.768, 4.592, 17.858], [-15.128, 0.458, 18.565], [-5.314, 0.424, 18.617], [-15.137, 3.235, 18.565], [-5.314, 3.197, 18.614], [-0.436, 0.447, 18.649], [-10.223, 0.434, 18.594], [-0.435, 3.217, 18.63], [-10.214, 3.21, 18.583], [-2.874, 1.813, 19.384], [-12.671, 1.849, 19.321], [-2.885, 4.583, 19.411], [-12.694, 4.624, 19.34], [-17.592, 3.247, 20.216], [-7.753, 3.205, 20.246], [-17.587, 0.449, 20.218], [-7.753, 0.399, 20.244], [-15.133, 1.869, 20.942], [-5.304, 1.768, 21.041], [-0.437, 4.588, 21.069], [-10.201, 4.601, 21.002], [-15.142, 4.637, 20.981], [-5.321, 4.548, 21.055], [-0.419, 1.818, 21.063], [-10.19, 1.83, 20.965], [-2.87, 0.401, 21.866], [-12.669, 0.489, 21.759], [-2.868, 3.184, 21.839], [-12.669, 3.304, 21.75], [-17.623, 4.662, 22.62], [-7.763, 4.554, 22.731], [-17.601, 1.865, 22.675], [-7.729, 1.771, 22.716], [-15.134, 3.281, 23.389], [-5.31, 3.122, 23.485], [-15.169, 0.522, 23.358], [-5.29, 0.341, 23.496], [-0.437, 3.194, 23.539], [-10.211, 3.222, 23.4], [-0.455, 0.426, 23.507], [-10.19, 0.482, 23.377]]}, "structure_relaxed_in_r2scan": {"lattice_angstrom": [[0.0, 5.545, 0.0], [-19.603, 0.0, 0.0], [8.854, -0.846, 40.028]], "species": ["Zr", "Pd", "Pd", "Zr", "Pd", "Pd", "Pd", "Pd", "Zr", "Zr", "Pd", "Pd", "Zr", "Zr", "Pd", "Pd", "Si", "Pd", "Pd", "Si", "Ge", "Ge", "Pd", "Si", "Pd", "Si", "Si", "Ge", "Ge", "Pd", "Pd", "Ge", "Pd", "Pd", "Si", "Si", "Ge", "Ge", "Ge", "Ge", "Si", "Ge", "Si", "Si", "Ge", "Si", "Ge", "Si", "Si", "Si", "Si", "Ge", "Ge", "Ge", "Si", "Si", "Si", "Si", "Si", "Ge", "Ge", "Ge", "Ge", "Ge", "Si", "Si", "Si", "Si", "Si", "Ge", "Ge", "Ge", "Ge", "Ge", "Si", "Si", "Si", "Si", "Si", "Ge", "Ge", "Ge", "Ge", "Ge", "Si", "Si", "Si", "Si", "Si", "Ge", "Ge", "Ge", "Ge", "Ge", "Si", "Si", "Si", "Si", "Si", "Ge", "Ge", "Ge", "Ge", "Ge", "Si", "Si", "Si", "Si", "Si", "Ge", "Ge", "Ge", "Ge", "Ge", "Si", "Si", "Si", "Si", "Si", "Ge", "Ge", "Ge", "Ge", "Ge", "Ge", "Si", "Ge", "Si", "Si", "Ge", "Ge", "Ge", "Si", "Si", "Ge", "Ge", "Si", "Ge", "Ge", "Si", "Ge", "Si", "Si", "Si", "Ge", "Ge", "Ge", "Pd", "Pd", "Pd", "Si", "Si", "Si", "Pd", "Si", "Zr", "Zr", "Pd", "Si", "Pd", "Pd", "Pd", "Pd", "Pd", "Pd", "Pd", "Pd", "Pd", "Pd", "Zr", "Zr", "Pd", "Pd", "Pd", "Pd", "Zr", "Zr", "Pd", "Pd", "Pd", "Pd", "Zr", "Zr", "Pd", "Pd", "Pd", "Pd", "Zr", "Zr", "Pd", "Pd", "Pd", "Pd", "Pd", "Pd", "Pd", "Pd", "Pd", "Pd", "Pd", "Pd", "Zr", "Zr", "Pd", "Pd", "Pd", "Pd", "Zr", "Zr", "Pd", "Pd", "Pd", "Pd", "Zr", "Zr", "Pd", "Pd", "Pd", "Pd", "Zr", "Zr", "Pd", "Pd", "Pd", "Pd", "Pd", "Pd", "Pd", "Pd", "Pd", "Pd"], "cartesian_positions_angstrom": [[-1.968, 2.824, -15.982], [-11.7, 5.335, -15.845], [-1.929, 5.576, -15.902], [-11.727, 2.625, -15.758], [-6.754, 4.065, -15.059], [-6.852, 1.323, -14.987], [-16.576, 3.874, -14.918], [-16.502, 1.143, -14.849], [-19.049, 5.48, -14.457], [-4.439, 5.582, -14.325], [-14.105, 2.524, -14.127], [-19.267, 2.645, -14.281], [-14.035, 5.214, -14.144], [-9.221, 5.361, -14.176], [-4.163, 2.732, -14.247], [-9.314, 2.556, -14.07], [-1.777, 1.305, -13.602], [-11.726, 1.052, -13.426], [-1.898, 4.449, -13.366], [-16.918, 5.06, -12.856], [-7.082, 3.052, -12.845], [-17.421, 2.405, -12.357], [-6.732, 5.503, -12.502], [-13.014, 2.669, -11.982], [-15.275, 1.072, -12.006], [-10.52, 2.383, -11.913], [-5.27, 1.869, -11.944], [-11.58, 4.682, -11.833], [-19.327, 4.449, -11.902], [-15.241, 3.847, -11.726], [-8.976, 4.152, -11.703], [-4.157, 4.512, -11.844], [-2.967, 2.268, -11.845], [-0.196, 1.858, -11.701], [-7.887, 5.552, -10.032], [-15.589, 5.468, -9.909], [-13.655, 1.48, -9.81], [-17.604, 1.338, -9.827], [-9.794, 1.467, -9.761], [-5.854, 1.27, -9.686], [-19.567, 5.502, -9.741], [-1.933, 1.361, -9.763], [-11.729, 0.076, -9.666], [-3.872, 5.476, -9.654], [-7.848, 4.236, -7.946], [-17.598, 2.765, -7.886], [-15.654, 4.169, -7.861], [-13.706, 2.812, -7.832], [-9.778, 2.836, -7.827], [-5.907, 2.804, -7.843], [-1.918, 2.71, -7.8], [-11.753, 4.177, -7.79], [-19.576, 4.102, -7.808], [-3.876, 4.066, -7.769], [-11.748, 0.027, -5.858], [-7.836, 0.001, -5.913], [-3.921, -0.007, -5.877], [0.03, -0.016, -5.88], [-15.672, 0.009, -5.89], [-13.717, 1.395, -5.888], [-9.782, 1.407, -5.891], [-5.889, 1.394, -5.891], [-1.938, 1.345, -5.851], [-17.623, 1.39, -5.9], [-9.802, 2.772, -3.921], [-5.881, 2.772, -3.921], [-1.96, 2.772, -3.921], [-17.643, 2.772, -3.921], [-13.722, 2.772, -3.921], [-11.762, 4.158, -3.921], [-7.841, 4.158, -3.921], [-3.921, 4.158, -3.921], [0.0, 4.158, -3.921], [-15.682, 4.158, -3.921], [-7.841, 0.0, -1.96], [-3.921, 0.0, -1.96], [0.0, 0.0, -1.96], [-15.682, 0.0, -1.96], [-11.762, 0.0, -1.96], [-9.802, 1.386, -1.96], [-5.881, 1.386, -1.96], [-1.96, 1.386, -1.96], [-17.643, 1.386, -1.96], [-13.722, 1.386, -1.96], [-5.881, 2.772, 0.0], [-1.96, 2.772, 0.0], [-17.643, 2.772, 0.0], [-13.722, 2.772, 0.0], [-9.802, 2.772, 0.0], [-7.841, 4.158, 0.0], [-3.921, 4.158, 0.0], [0.0, 4.158, 0.0], [-15.682, 4.158, 0.0], [-11.762, 4.158, 0.0], [-3.921, 0.0, 1.96], [0.0, 0.0, 1.96], [-15.682, 0.0, 1.96], [-11.762, 0.0, 1.96], [-7.841, 0.0, 1.96], [-5.881, 1.386, 1.96], [-1.96, 1.386, 1.96], [-17.643, 1.386, 1.96], [-13.722, 1.386, 1.96], [-9.802, 1.386, 1.96], [-1.96, 2.772, 3.921], [-17.643, 2.772, 3.921], [-13.722, 2.772, 3.921], [-9.802, 2.772, 3.921], [-5.881, 2.772, 3.921], [-3.921, 4.158, 3.921], [0.0, 4.158, 3.921], [-15.682, 4.158, 3.921], [-11.762, 4.158, 3.921], [-7.841, 4.158, 3.921], [0.008, 0.012, 5.869], [-15.701, -0.013, 5.891], [-11.788, 0.03, 5.854], [-7.826, -0.008, 5.9], [-3.919, -0.004, 5.914], [-1.963, 1.383, 5.884], [-17.637, 1.412, 5.924], [-13.762, 1.389, 5.906], [-9.788, 1.369, 5.847], [-5.878, 1.385, 5.855], [-11.801, 4.078, 7.706], [-9.785, 2.834, 7.729], [-19.597, 4.149, 7.802], [-5.876, 2.768, 7.799], [-1.967, 2.785, 7.836], [-15.681, 4.196, 7.892], [-3.927, 4.149, 7.903], [-7.83, 4.2, 7.912], [-17.628, 2.774, 7.939], [-13.75, 2.756, 7.905], [-9.875, 1.404, 9.572], [-11.86, 5.556, 9.604], [-19.558, 5.581, 9.707], [-5.888, 1.277, 9.665], [-1.97, 1.362, 9.767], [-15.683, 0.138, 9.804], [-17.676, 1.522, 10.013], [-3.913, 5.455, 9.984], [-13.752, 1.519, 9.941], [-7.903, 5.51, 9.998], [-6.245, 3.106, 11.286], [-10.684, 4.465, 11.648], [-19.562, 4.296, 11.679], [-8.624, 1.864, 11.694], [-3.702, 2.047, 11.686], [-13.196, 3.097, 11.735], [-15.187, 4.552, 11.814], [-11.032, 1.949, 11.827], [-1.315, 2.2, 11.988], [-12.882, 0.315, 12.048], [-3.991, 4.489, 12.24], [-7.929, 4.625, 12.636], [-17.545, 1.844, 12.87], [-17.448, 4.602, 12.865], [-7.279, 1.772, 13.578], [-0.352, 0.512, 13.526], [-10.234, 0.466, 13.687], [-5.257, 0.399, 13.724], [-5.3, 3.167, 13.787], [-15.172, 0.458, 13.71], [-15.199, 3.153, 13.726], [-10.114, 3.209, 13.813], [-0.346, 3.259, 13.896], [-2.876, 4.599, 14.439], [-12.662, 4.541, 14.452], [-2.774, 1.77, 14.497], [-12.778, 1.821, 14.464], [-17.602, 0.447, 15.359], [-7.75, 0.386, 15.399], [-7.718, 3.2, 15.4], [-17.565, 3.212, 15.397], [-15.14, 4.613, 16.106], [-5.273, 4.585, 16.213], [-0.445, 1.795, 16.198], [-10.219, 1.797, 16.155], [-15.104, 1.833, 16.148], [-5.291, 1.798, 16.215], [-0.401, 4.625, 16.234], [-10.249, 4.591, 16.172], [-2.869, 3.171, 16.948], [-12.661, 3.197, 16.915], [-2.876, 0.43, 16.963], [-12.662, 0.464, 16.904], [-17.582, 1.832, 17.694], [-7.773, 1.792, 17.808], [-17.571, 4.613, 17.847], [-7.76, 4.564, 17.845], [-15.118, 0.466, 18.544], [-5.317, 0.398, 18.628], [-15.118, 3.235, 18.543], [-5.312, 3.172, 18.628], [-0.436, 0.435, 18.628], [-10.212, 0.432, 18.57], [-0.432, 3.199, 18.612], [-10.214, 3.205, 18.561], [-2.878, 1.793, 19.354], [-12.667, 1.848, 19.291], [-2.873, 4.559, 19.384], [-12.686, 4.621, 19.296], [-17.586, 3.244, 20.185], [-7.76, 3.191, 20.228], [-17.584, 0.439, 20.19], [-7.76, 0.374, 20.225], [-15.139, 1.873, 20.916], [-5.316, 1.756, 21.025], [-0.438, 4.577, 21.034], [-10.215, 4.593, 20.954], [-15.141, 4.64, 20.945], [-5.318, 4.535, 21.048], [-0.424, 1.809, 21.018], [-10.209, 1.826, 20.914], [-2.877, 0.371, 21.838], [-12.683, 0.486, 21.736], [-2.868, 3.172, 21.816], [-12.677, 3.314, 21.739], [-17.617, 4.643, 22.595], [-7.737, 4.533, 22.706], [-17.606, 1.853, 22.636], [-7.71, 1.746, 22.703], [-15.152, 3.285, 23.356], [-5.306, 3.106, 23.468], [-15.162, 0.529, 23.314], [-5.286, 0.335, 23.491], [-0.43, 3.175, 23.479], [-10.182, 3.195, 23.331], [-0.448, 0.417, 23.463], [-10.188, 0.467, 23.291]]}}], "notes_on_the_results": {"notes": ["in 1 of its 2 cells the two crystals have mixed, so the interface isn't abrupt: the barrier there is that of the mixed layer found, and not of the contact's own crystal and face, and the interface energy includes the heat of that reaction, as far as this thin cell and short search let it go", "the search could add or remove atoms at the chemical potentials given, as if from a reservoir, and the interface energy includes what that gained; had the two crystals been their only source, with pure elements left over, the same cells would give 0.97 J/m², or less if those elements reacted in turn"]}, "run_times": ["structure search with the learned potential PET-MAD, 2 runs (231 to 274 atoms): 1,253 to 1,753 s each on 16 vCPUs (AMD EPYC).", "r²SCAN relaxation in our DFT code, 2 runs (231 to 274 atoms): 289 to 331 s each on 60 vCPUs (AMD EPYC, Intel Xeon).", "r²SCAN single point in our DFT code (274 atoms): 1,920 s on 60 vCPUs (Intel Xeon).", "r²SCAN single point in our DFT code (231 atoms): 288 s on 60 vCPUs (AMD EPYC)."]}